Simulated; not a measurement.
{"formula": "InSn3Bi", "space_group": "P2_1/m", "property": "relaxed structure and formation energy", "method": {"name": "r²SCAN+rVV10", "program": "dft", "known_error": "On compounds with a large volume per atom in our tests, it missed measured formation enthalpies by 0.06 eV per atom and volumes by 1.7% on average. Its competing phases and elements may have used one too. Put on one zero, their energies agreed within 0.13 meV per atom in nine of ten, but about one magnetic run in fifty ended in another state."}, "notes": ["DFT took every step of the relaxation. No distortion of lower symmetry was looked for, except any that an order of spins or orbitals brings, so the crystal may be unstable against one.", "The values with spin–orbit coupling rest on a further run, with no atom moved. All the others leave it out.", "The hull is built from a list of measured and predicted phases of these elements, in the same method. Most of those were relaxed by a learned potential and then loosely by DFT, which in a few left the potential's cell as it was.", "Without spin–orbit coupling, which lowers free atoms of Tl, Pb, Bi and Po, the cohesive energy is too high.", "The states at the Fermi level are averaged over about 0.1 eV.", "A label such as Sn1 counts that element's sites, in the structure's order.", "The formation energy is relative to fcc In, grey Sn and rhombohedral Bi.", "Our list of phases has no other structure of this formula, so none was compared."], "caution": "Some of these results are doubtful; see the notes after them.", "structure": {"cell": {"a": 6.823, "b": 4.174, "c": 10.125, "beta": 87.34}, "sites": [["In", "2e", 0.0096, 0.25, 0.1313], ["Sn", "2e", 0.1543, 0.25, 0.6644], ["Sn", "2e", 0.5087, 0.25, 0.2542], ["Sn", "2e", 0.6584, 0.25, 0.9456], ["Bi", "2e", 0.7428, 0.25, 0.5616]], "relaxed_in": "r²SCAN+rVV10", "before_relaxation": {"source": "a calculated one from the Alexandria database", "space_group": "P2_1/m", "cell": {"a": 7.808, "b": 4.321, "c": 8.63, "beta": 94.26}, "sites": [["In", "2e", 0.0558, 0.25, 0.1435], ["Sn", "2e", 0.2175, 0.25, 0.7472], ["Sn", "2e", 0.4502, 0.25, 0.314], ["Sn", "2e", 0.645, 0.25, 0.9642], ["Bi", "2e", 0.8043, 0.25, 0.5354]]}}, "values": {"formation_energy_eV_per_atom": 0.114, "energy_above_hull_meV_per_atom": 130, "cohesive_energy_eV_per_atom": 3.0, "band_gap_eV": 0.0, "states_at_fermi_level_per_eV_per_atom": 0.46, "unenhanced_sommerfeld_coefficient_mJ_per_K2_per_mol_of_atoms": 1.1, "density_g_per_cm3": 7.84, "volume_Å3_per_atom": 28.81, "magnetic_order": "none", "formation_energy_with_spin_orbit_eV_per_atom": 0.109, "band_gap_with_spin_orbit_eV": 0.0, "states_at_fermi_level_with_spin_orbit_per_eV_per_atom": 0.47, "dimensions_of_bonding": 3, "is_polar": false, "nearest_neighbours_Å": {"Sn–Bi": 3.04, "In–Sn": 3.11, "Sn–Sn": 3.16}, "neighbours": {"In": "7 Sn (5 at 3.11 to 3.15 and 2 at 3.58 to 3.68 Å) and 2 In at 3.39 Å", "Sn1": "3 Bi (1 at 3.04 and 2 at 3.15 Å), 2 In at 3.11 Å and 2 Sn at 3.24 Å", "Sn2": "5 Sn (2 at 3.16 and 3 at 3.24 Å), 3 Bi (2 at 3.24 and 1 at 3.56 Å) and 2 In at 3.58 and 3.68 Å", "Sn3": "3 In (1 at 3.11 and 2 at 3.15 Å) and 5 Sn (4 at 3.16 and 1 at 3.24 Å)", "Bi": "6 Sn at 3.04 to 3.56 Å"}, "lowest_mixture_of_other_formulas": [{"formula": "Sn", "share_of_atoms": 0.6}, {"formula": "InBi", "space_group": "F-43m", "share_of_atoms": 0.4, "formation_energy_eV_per_atom": -0.04, "structure_is_from": "the Materials Project"}], "energy_above_that_mixture_meV_per_atom": 130, "lower_form_from_a_second_start": {"space_group": "P2_1/m", "cell": {"a": 7.617, "b": 4.404, "c": 8.654, "beta": 95.65}, "sites": [["In", "2e", 0.0458, 0.25, 0.1329], ["Sn", "2e", 0.2237, 0.25, 0.7968], ["Sn", "2e", 0.3969, 0.25, 0.3388], ["Sn", "2e", 0.6144, 0.25, 0.9217], ["Bi", "2e", 0.7883, 0.25, 0.4722]]}}, "notes_on_the_results": {"notes": ["The crystal's relaxation moved far from the starting structure.", "Started from a learned potential's guess instead, DFT relaxes the crystal into another form, with space group P2_1/m and 28.89 Å³ per atom, which is 5 meV per atom lower, and which the energy above the hull doesn't count.", "Neighbours in that form: In has 7 Sn at 3.06 to 3.60 Å, 2 In at 3.21 Å and 1 Bi at 3.69 Å. Sn1 has 3 Sn (1 at 3.06 and 2 at 3.42 Å), 3 In (2 at 3.11 and 1 at 3.33 Å) and 2 Bi at 3.20 Å. Sn2 has 1 In at 3.06 Å, 3 Bi (1 at 3.09 and 2 at 3.16 Å) and 2 Sn at 3.15 Å. Sn3 has 7 Sn at 3.06 to 3.42 Å and 3 In (2 at 3.47 and 1 at 3.60 Å). Bi has 5 Sn (1 at 3.09, 2 at 3.16 and 2 at 3.20 Å) and 1 In at 3.69 Å. The shortest Bi–Bi distance is 3.90 Å.", "The other values and the later notes are of the crystal, and not of that form.", "The InBi in the mixture lies 13 meV per atom below a measured form, which is in space group P4/nmm (COD 9008957).", "No lower state came from starting with parallel or opposed spins."]}, "run_times": {"relaxation_and_ground_state": ["The learned potential PET-MAD, first guess at the structure, which DFT may not use (10 atoms): 16 s on 4 vCPUs (AMD EPYC).", "r²SCAN+rVV10 single point, 12 runs (10 atoms): from 7 s (120 k-points, light settings) to 2.2 min (320 k-points) on 4 vCPUs, summing to 8.1 min.", "r²SCAN+rVV10 single point, 3 runs (20 atoms, 60 k-points, spin-polarised, light settings): 3 s each on one H100 GPU, summing to 10 s.", "r²SCAN+rVV10 single point (20 atoms, 60 k-points, spin-polarised, light settings): 12 s on 16 vCPUs (Intel Xeon).", "r²SCAN+rVV10 relaxation, 4 runs (10 atoms): from 6 s (144 k-points, 2 steps) to 48 s (320 k-points, 9 steps) on 16 vCPUs, summing to 2.0 min.", "r²SCAN+rVV10 relaxation (10 atoms, 60 k-points, 10 steps): 51 s on 4 vCPUs (Intel Xeon 6975P-C).", "r²SCAN+rVV10 relaxation (10 atoms, 144 k-points, 19 steps): 8 s on one H100 GPU.", "r²SCAN+rVV10 single point with band energies (10 atoms, 160 k-points, bands at 252 k-points): 12 s on 16 vCPUs (AMD EPYC).", "r²SCAN+rVV10 single point with density of states (10 atoms, 72 k-points, 576-point k-mesh for the density of states): 24 s on 16 vCPUs (Intel Xeon).", "r²SCAN+rVV10+SOC single point with density of states (10 atoms, 72 k-points, 576-point k-mesh for the density of states): 3.7 min on 16 vCPUs (Intel Xeon).", "Together these used 2.4 vCPU-hours and 17 s of an H100."]}}